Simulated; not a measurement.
{"property": "adsorption energy", "adsorbate": "pyrrole", "adsorbate_name": "pyrrole", "adsorbate_formula": "C4H5N", "surface": "bare cubic TaN(100), distorted", "series": ["Adsorption of aromatic rings on bare cubic TaN(100), distorted, changing the ring", "Adsorption of pyrrole on the bare (100) faces of cubic nitrides and carbides, changing the compound"], "definition": "The energy of the slab with one adsorbate, less those of the relaxed clean slab and the free adsorbate, so that a negative one means binding. It has no zero-point, thermal or spin–orbit term.", "method": "Plane-wave PAW DFT in our DFT code, with a dipole correction and Gaussian smearing of 0.2 eV, extrapolated to none. r²SCAN+rVV10 relaxed the slabs at a cutoff of 570 eV with a Γ-centred 3×3 mesh. rev-vdW-DF2 and vdW-DF2 each relaxed the lowest structure and its references again, with no search of its own (so a looser form may be lower in it) and with the slab scaled to its own lattice, at 510 eV (570 for vdW-DF2). VASP 6.6.1 repeated the main single points at 600 eV, from two starts of the spins and with a free moment. Its slabs had real-space projectors, and each of their starts began with a rough run in RPBE. In at least one of VASP's single points the second start didn't finish, so the first was taken. The free adsorbate is in a box, at Γ with 0.01 eV of smearing, relaxed from a conformer that the learned potential OrbMol chose. Our DFT code's cutoffs are the middle of a smooth edge, and its single points have its search for lower electronic states. The slab's runs have no spin.", "slab": "The slab was cut from the bulk crystal, with 3 atomic layers. The lowest is held at the bulk's places. The best arrangements from annealing with the learned potential PET-MAD-S were at most 0.01 eV lower in DFT. Its cell has 48 Ta and 48 N, and one adsorbate on one side, which is 0.65 per nm².", "search": "The learned potential PET-MAD with D3 and another learned potential proposed poses from 240 starts and 64 further moves. DFT took a few steps in 10 trials, and went on to relax 2. The search was for the whole molecule, and didn't look for its reactions, whose products may lie much lower. Starts were put in contact, so a barrier may lie between the gas and a structure here.", "known_errors": "Against 5 measured energies of small molecules on RuO₂, IrO₂ and TiN, r²SCAN+rVV10 failed our check. It missed them by 0.47 eV on average (41% of their mean), mostly binding too strongly. The other methods' errors in the energies were 31% in rev-vdW-DF2, 17% in vdW-DF2 and 36% in RPBE. Against the RPA on its own structures, on Cu, Ru, Mo and TiN, r²SCAN+rVV10 bound molecules more strongly by 0.42 eV on average (44%, in 38 cases), and atoms and radicals by 0.45 eV (12%, in 17). rev-vdW-DF2 did so by 21% and 13%. In 70 random cases, two searches that were at least as thorough as this one differed by over 0.05 eV in five (by up to 1.2 eV, or about 50%), and in a sixth only one of them found a minimum with the molecule whole. So a lower structure is missed in a few per cent or more. In 25 cases, 1.3 to 2 times the area moved the energy by 0.02 eV on average (1%), and 0.19 at most. On ten metallic faces two more held layers moved CO's and O's energies by 0.06 eV on average (2%), and by 0.13 at most. ", "notes": ["Real cubic TaN has vacancies. This perfect, thin slab distorts, which lifts one top N in four and lowers the energy by about 0.17 eV for each top Ta. That pattern is this cell's, not a measured one, and an adsorbate can change it.", "The energies here count from a higher, metastable form."], "adsorption_energy_eV": {"r²SCAN+rVV10": -2.02, "rev-vdW-DF2": -1.75, "vdW-DF2": -1.22, "r²SCAN+rVV10 in VASP": -2.04}, "agreement": "The 3 functionals agree on the sign. They span 0.80 eV, or 40% of r²SCAN+rVV10's value.", "log10_of_the_desorption_rate_per_s": {"about": "Only an estimate, which takes the binding energy for the barrier. Its prefactor of 1e16 per second is assumed, and could be off by two or three powers of ten. Each 0.1 eV of error in the energy is about another, and r²SCAN+rVV10 mostly binds too strongly, so the true rate is probably higher, and may lie outside the range. A reaction may come first.", "150 °C": {"r²SCAN+rVV10": -8, "range_over_the_functionals": [-8, 1]}, "300 °C": {"r²SCAN+rVV10": -2, "range_over_the_functionals": [-2, 5]}}, "in_r²SCAN+rVV10": {"geometry": {"about": "A bond here is a distance within 0.4 Å of the sum of two covalent radii, or 0.3 Å with H.", "binding": "2 of its C are each bonded to 1 Ta of the surface; its N is bonded to 1 Ta of the surface.", "bonds_to_the_surface": {"adsorbate C (which had bonds to 1 C, 1 H and 1 N) to surface Ta (which had 5 N among its neighbours)": {"ang": [2.29, 2.33], "bond_index_ICOBI": [0.63, 0.58]}, "adsorbate N (which had bonds to 2 C and 1 H) to surface Ta (which had 5 N among its neighbours)": {"ang": [2.27], "bond_index_ICOBI": [0.47]}}, "height_of_its_lowest_N_over_the_outermost_N_ang": 1.54, "its_most_changed_bonds_free_and_adsorbed_ang": {"C–N": [[1.369, 1.549], [1.369, 1.548]], "C–C": [[1.375, 1.482], [1.374, 1.473], [1.418, 1.355]], "C–H": [[1.077, 1.096], [1.077, 1.095], [1.078, 1.084], [1.078, 1.083]]}, "largest_move_in_the_slab_but_for_H_ang": {"N": 0.26}, "shortest_distance_to_its_periodic_images_ang": 8.3}, "parts_of_the_energy_eV": {"straining_the_slab": 0.82, "straining_the_adsorbate": 3.25, "joining_the_two_in_those_shapes": -6.09}, "rVV10's_term_within_the_whole_eV": -0.54, "bader_charges_e": {"net_on_the_adsorbate's_atoms": -0.94, "at_its_closest_bonds_before_and_after": {"adsorbate N (which had bonds to 2 C and 1 H)": [-1.3, -1.03], "adsorbate C (which had bonds to 1 C, 1 H and 1 N)": [0.39, -0.07], "surface Ta (which had 5 N among its neighbours)": [1.82, 1.98]}}, "dipole_of_the_free_adsorbate_debye": 1.89, "work_function_clean_and_covered_eV": [3.35, 3.09], "d_band_centre_of_the_clean_site_from_the_fermi_level_eV": {"Ta": 0.56}, "structure": {"about": "In Å, from the slab's nearest atom, with z along the outward normal.", "cell_ang": [[12.409, 0.0, 0.0], [0.0, 12.409, 0.0], [0.0, 0.0, 26.0]], "adsorbate": ["C 2.84 -1.65 2.58", "C 1.91 -2.63 2.56", "C 0.57 -2.13 2.15", "N 0.79 -0.60 2.05", "C 2.31 -0.35 2.14", "H 3.87 -1.78 2.87", "H 2.08 -3.66 2.87", "H -0.20 -2.34 2.90", "H 0.35 -0.17 2.86", "H 2.50 0.47 2.85"], "nearest_atoms_of_the_slab": ["Ta 0.00 0.00 0.00", "Ta -0.01 -2.87 0.06", "Ta 3.16 0.14 0.02", "N 1.67 -1.50 -0.17", "N 4.70 -1.48 0.18", "N -1.64 -1.44 0.35", "Ta 3.25 -3.12 -0.05", "N 1.56 1.68 0.04", "N 1.59 -4.58 0.04", "N 4.70 1.63 0.49", "N 4.72 -4.59 0.63", "N -1.46 1.65 0.29", "N -1.46 -4.54 0.27"]}}, "as_the_other_functionals_relaxed_it": {"rev-vdW-DF2": {"lattice_longer_by_percent": 0.4, "bond_from_its_C_to_Ta_ang": 2.3}, "vdW-DF2": {"lattice_longer_by_percent": 2.9, "bond_from_its_C_to_Ta_ang": 2.35, "note": "Relaxed again without the adsorbate, its slab ended 0.05 eV below its first form in this functional, and its energies count from that lower one."}}, "orbital_levels_from_the_vacuum_eV": {"about": "An empty level within 1.2 eV of the vacuum is left out.", "r²SCAN+rVV10": {"free_adsorbate": {"highest_filled": -5.29}}}, "runs_below": "They are those on the slab with its adsorbate, and any that ran out of memory. The references' had like inputs, and are left out with their warnings. The first steps were stopped after six on purpose, which our DFT code can call a failure.", "run_times": ["run in our DFT code that needed more memory, 13 runs: 126 to 305 s each on 8 vCPUs (AMD EPYC, Intel Xeon).", "relaxations with a learned potential, and not DFT (106 atoms): 38 s on one shared H100.", "search for poses with the learned potential PET-MAD-S 1.6.0 and D3 (106 atoms): 784 s on 16 vCPUs (Intel Xeon).", "r²SCAN+rVV10 first steps from several poses in our DFT code, 3 runs (106 atoms): 1,144 to 4,165 s each on 16 vCPUs (AMD EPYC, Intel Xeon).", "r²SCAN+rVV10 relaxation in our DFT code, 2 runs (106 atoms): 518 to 3,174 s each on 16 vCPUs (AMD EPYC, Intel Xeon).", "r²SCAN+rVV10 single point in our DFT code (106 atoms): 860 s on 16 vCPUs (AMD EPYC).", "rev-vdW-DF2 relaxation in our DFT code (106 atoms): 655 s on 16 vCPUs (Intel Xeon).", "rev-vdW-DF2 single point in our DFT code (106 atoms): 198 s on 16 vCPUs (Intel Xeon).", "vdW-DF2 relaxation in our DFT code (106 atoms): 901 s on 16 vCPUs (AMD EPYC).", "vdW-DF2 single point in our DFT code (106 atoms): 299 s on 16 vCPUs (Intel Xeon)."]}